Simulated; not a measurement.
{"formula": "Ni31Si12", "space_group": "P321", "property": "the elastic constants, and the bulk, shear and Young's moduli", "method": {"name": "small strains, starting from the crystal as relaxed in vdW-DF-cx", "program": "VASP 6.6.1", "run_in": "vdW-DF-cx", "as_run": ["VASP strained the relaxed crystal, in vdW-DF-cx."], "in_general": "The cell is strained slightly along each independent direction, its atoms are relaxed, and the elastic constants are read from the stresses, in the ground state's own method and magnetic order. The moduli are Hill's means for a dense polycrystal at 0 K. They say how a perfect crystal gives at first, and nothing of when it yields or breaks. Our DFT code, VASP or ABINIT gives the forces and stresses, and our own scripts fit the constants to them. Outside our DFT code they also relax the atoms, and they correct VASP's stress for its cutoff."}, "notes": ["VASP strained the relaxed crystal, in vdW-DF-cx."], "values": {"bulk_modulus_in_GPa": null, "shear_modulus_in_GPa": null, "Young's_modulus_in_GPa": null}, "structure": {"cell": {"a": 6.615, "c": 12.166}, "sites": [["Ni", "1a", 0, 0, 0], ["Ni", "2c", 0, 0, 0.4027], ["Ni", "2d", "1/3", "2/3", 0.0668], ["Ni", "2d", "1/3", "2/3", 0.5721], ["Ni", "6g", 0.0339, 0.358, 0.1951], ["Ni", "6g", 0.0372, 0.7024, 0.6975], ["Ni", "6g", 0.0593, 0.6923, 0.9032], ["Ni", "6g", 0.0757, 0.409, 0.4042], ["Si", "2c", 0, 0, 0.2067], ["Si", "2d", "1/3", "2/3", 0.2745], ["Si", "2d", "1/3", "2/3", 0.776], ["Si", "3e", 0.3511, 0, 0], ["Si", "3f", 0.6815, 0, 0.5]], "relaxed_in": "vdW-DF-cx", "starting_structure": "a measured one from the Crystallography Open Database"}, "notes_on_the_results": {"notes": ["Stiffness: no result. A strained cell's calculation didn't finish."]}, "run_times": {"this_calculation": ["The learned potential PET-OMat, finite-difference Hessian to precondition DFT's relaxation, 2 runs (43 atoms): 43 to 45 s each on 4 vCPUs (AMD EPYC).", "VASP, vdW-DF-cx relaxation in a fixed cell for the elastic constants (43 atoms, 405 k-points, 7 steps): 13 h on 32 vCPUs (AMD EPYC).", "VASP, vdW-DF-cx relaxation in a fixed cell for the elastic constants, unfinished (43 atoms, 405 k-points): 16 h on 32 vCPUs (AMD EPYC).", "Together these used 904 vCPU-hours."]}}